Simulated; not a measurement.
{"material": "amorphous Mg₀.₈Ti₀.₂O₁.₀₃N₀.₁₁ on InP", "family": "amorphous insulators on silicon, germanium and other cubic channels", "design": {"channel": "InP", "host": "Mg", "guest": "Ti", "share": 0.2, "nitrogen": 0.1}, "what": "one cell of amorphous Mg₀.₈Ti₀.₂O₁.₀₃N₀.₁₁", "formula": "Mg44Ti11N6O57", "method": "Quenched from the melt with the learned potential PET-MAD, which also gave the vibrations, and relaxed with its cell in r²SCAN (our DFT code). The gap with vibrations is from one snapshot, so its difference from the gap at rest is noisy. A gap is at Γ. It passes over one filled level for every 20 anions, and up to as many empty ones that are spread over fewer than ten atoms. The optical permittivity is from r²SCAN in VASP.", "check_against_measurements": {"summary": "This method failed its check, against internal photoemission from one group on 12 channels and photoemission from seven groups on silicon. Between channels, a change in the insulator's conduction edge over the channel's valence edge was 0.68 eV off (root mean square), where 0.5 was allowed and predicting no change gives 0.70. A change of insulator was 0.69 eV off for electrons, against 0.64, and 0.87 for holes, against 0.92. Without silica, both were about twice as far off as predicting no change. Against internal photoemission, the conduction edges of insulators other than silica lay 0.5 eV too low on silicon, on average, and 0.5 eV too high on germanium. Barriers for holes were 0.7 eV too high on average, and Al₂O₃'s and HfO₂'s on silicon 0.9 to 2.3 eV too high. Nine of the alloy channels weren't compared, SiGe among them. The channel's gap, which the barrier for electrons subtracts, is unchecked, as are the density, the permittivity and the bonds.", "properties": {}}, "caveats": ["By our own rule, a cell is partly crystallised if its cations' strongest Bragg peak is over half a perfect crystal's. Glassy ones have 0.15 to 0.4 of it, and some lie between.", "The hybrid's gaps of these glasses can miss those of real films by about 2 eV either way. Silica's is 9.9 eV against a measured 8.9 (Afanas'ev and Stesmans, 2000)."], "quench_ps": 14.7, "partly_crystallised": false, "density_g_cm3": 3.152, "optical_permittivity_zz": 3.503, "gap_ev": {"r2scan": 3.5, "hse06": 4.675, "dielectric_dependent_pbe0": 5.651, "dielectric_dependent_pbe0_with_vibrations": 5.366}, "cations": {"Mg": {"anions_around": 4.818, "median_bond_angstrom": 2.038}, "Ti": {"anions_around": 4.818, "median_bond_angstrom": 1.898}}, "largest_force_left_ev_angstrom": 0.046, "structure_from_learned_potential": {"lattice_angstrom": [[11.095, 0.0, 0.0], [0.0, 11.095, 0.0], [0.0, 0.0, 11.095]], "sites_fractional": [["O", 0.3414, 0.5776, 0.9728], ["Mg", 0.8303, 0.924, 0.1099], ["O", 0.9637, 0.5792, 0.2783], ["O", 0.9907, 0.0161, 0.0616], ["O", 0.3033, 0.4188, 0.705], ["N", 0.0925, 0.0379, 0.3719], ["Mg", 0.8183, 0.4381, 0.5156], ["Mg", 0.716, 0.9021, 0.8639], ["Mg", 0.6319, 0.4602, 0.2143], ["O", 0.0807, 0.4841, 0.8693], ["O", 0.338, 0.3216, 0.9507], ["Mg", 0.7755, 0.0459, 0.5967], ["Mg", 0.3149, 0.4751, 0.1107], ["O", 0.9815, 0.4, 0.4409], ["Mg", 0.4357, 0.2747, 0.2895], ["Mg", 0.1356, 0.8647, 0.3178], ["Mg", 0.6444, 0.1204, 0.0911], ["Mg", 0.3689, 0.1513, 0.8794], ["Mg", 0.2294, 0.2315, 0.0756], ["O", 0.8241, 0.6278, 0.4809], ["O", 0.4576, 0.602, 0.7481], ["O", 0.8262, 0.8846, 0.481], ["Mg", 0.5166, 0.7946, 0.7442], ["O", 0.2705, 0.2176, 0.2497], ["Mg", 0.9927, 0.2023, 0.4333], ["O", 0.7903, 0.5437, 0.8677], ["Ti", 0.5949, 0.7385, 0.2219], ["Mg", 0.9991, 0.9419, 0.5042], ["Mg", 0.8921, 0.4159, 0.2586], ["O", 0.7912, 0.0627, 0.23], ["O", 0.6694, 0.1159, 0.4611], ["O", 0.9386, 0.7012, 0.6957], ["Mg", 0.9711, 0.8877, 0.7913], ["O", 0.7362, 0.3859, 0.3446], ["Mg", 0.1002, 0.0863, 0.6785], ["Mg", 0.0166, 0.3847, 0.0077], ["O", 0.8659, 0.4509, 0.0803], ["O", 0.1473, 0.4092, 0.133], ["O", 0.5357, 0.1596, 0.9474], ["Ti", 0.8077, 0.7637, 0.6047], ["Mg", 0.6375, 0.5448, 0.7567], ["Mg", 0.9429, 0.5375, 0.774], ["N", 0.3695, 0.0931, 0.4903], ["O", 0.0453, 0.7652, 0.4431], ["O", 0.0958, 0.2351, 0.9623], ["N", 0.4751, 0.2, 0.6956], ["O", 0.4636, 0.7924, 0.1252], ["O", 0.5534, 0.8856, 0.3713], ["Ti", 0.7512, 0.6729, 0.9759], ["Mg", 0.7245, 0.9505, 0.3536], ["Mg", 0.5144, 0.0566, 0.3861], ["O", 0.6573, 0.615, 0.1171], ["O", 0.2787, 0.0519, 0.7435], ["O", 0.9243, 0.4033, 0.6578], ["O", 0.4523, 0.356, 0.4479], ["Ti", 0.0833, 0.3845, 0.5833], ["N", 0.1749, 0.2726, 0.4724], ["Ti", 0.6013, 0.1436, 0.7901], ["Mg", 0.9106, 0.232, 0.7285], ["Mg", 0.465, 0.7036, 0.9633], ["Ti", 0.2305, 0.132, 0.3933], ["O", 0.7318, 0.1902, 0.7003], ["Mg", 0.8889, 0.7385, 0.3232], ["O", 0.8611, 0.802, 0.9735], ["Ti", 0.4126, 0.0391, 0.6431], ["Mg", 0.5106, 0.3197, 0.0258], ["O", 0.3736, 0.6268, 0.5139], ["O", 0.2808, 0.0738, 0.0075], ["O", 0.8524, 0.2858, 0.8997], ["O", 0.8076, 0.9008, 0.7121], ["O", 0.743, 0.8137, 0.2352], ["O", 0.2696, 0.5748, 0.2558], ["O", 0.0815, 0.6718, 0.0415], ["Ti", 0.7565, 0.3927, 0.9713], ["O", 0.677, 0.3081, 0.097], ["Mg", 0.2439, 0.8696, 0.7767], ["Mg", 0.1322, 0.3361, 0.2927], ["Mg", 0.1818, 0.625, 0.9054], ["Mg", 0.1032, 0.5757, 0.1824], ["N", 0.6331, 0.7382, 0.8906], ["O", 0.3092, 0.8235, 0.3699], ["Mg", 0.0983, 0.7318, 0.6122], ["Mg", 0.9764, 0.0779, 0.2244], ["O", 0.9797, 0.8462, 0.2117], ["Mg", 0.6415, 0.5933, 0.4935], ["O", 0.9736, 0.2514, 0.2616], ["Mg", 0.4153, 0.4571, 0.8541], ["O", 0.6609, 0.4514, 0.5988], ["O", 0.1056, 0.2642, 0.7016], ["O", 0.5494, 0.1511, 0.2425], ["Mg", 0.3436, 0.2879, 0.5741], ["Mg", 0.3414, 0.9144, 0.0329], ["O", 0.2212, 0.6921, 0.7389], ["Mg", 0.01, 0.5857, 0.4439], ["O", 0.1325, 0.5456, 0.5725], ["N", 0.5381, 0.6453, 0.3476], ["Mg", 0.3997, 0.5174, 0.3712], ["O", 0.3875, 0.8389, 0.8784], ["O", 0.5882, 0.4228, 0.897], ["Ti", 0.3172, 0.5812, 0.6595], ["O", 0.5712, 0.9857, 0.7458], ["Mg", 0.1154, 0.0587, 0.9405], ["Ti", 0.4383, 0.7869, 0.4526], ["Ti", 0.0636, 0.831, 0.0642], ["O", 0.941, 0.1122, 0.5718], ["Mg", 0.5993, 0.2871, 0.561], ["O", 0.9825, 0.0705, 0.8129], ["Mg", 0.3258, 0.7336, 0.2175], ["Mg", 0.8939, 0.1215, 0.9544], ["O", 0.117, 0.8758, 0.9061], ["O", 0.2115, 0.8495, 0.1456], ["O", 0.4622, 0.4088, 0.1807], ["Mg", 0.1808, 0.3417, 0.8392], ["O", 0.6529, 0.712, 0.6317], ["O", 0.4201, 0.8606, 0.6043], ["O", 0.7438, 0.0289, 0.9797], ["O", 0.0957, 0.9056, 0.6537], ["Mg", 0.7149, 0.2089, 0.3074]]}, "structure_after_r2scan": {"lattice_angstrom": [[11.186, 0.106, -0.133], [0.106, 10.996, 0.084], [-0.133, 0.084, 11.105]], "sites_fractional": [["O", 0.3423, 0.5795, 0.9717], ["Mg", 0.8324, 0.92, 0.1103], ["O", 0.9663, 0.5776, 0.2786], ["O", 0.9907, 0.016, 0.06], ["O", 0.3059, 0.42, 0.7067], ["N", 0.093, 0.038, 0.3723], ["Mg", 0.8164, 0.4348, 0.5177], ["Mg", 0.7171, 0.8967, 0.8625], ["Mg", 0.6271, 0.4626, 0.2165], ["O", 0.0803, 0.4883, 0.8703], ["O", 0.3397, 0.3219, 0.9514], ["Mg", 0.7782, 0.0478, 0.5936], ["Mg", 0.315, 0.4779, 0.1102], ["O", 0.9754, 0.397, 0.4454], ["Mg", 0.4336, 0.2728, 0.289], ["Mg", 0.1361, 0.8626, 0.3197], ["Mg", 0.647, 0.1161, 0.0902], ["Mg", 0.3703, 0.1515, 0.8772], ["Mg", 0.2328, 0.2315, 0.0743], ["O", 0.8239, 0.6277, 0.4818], ["O", 0.4592, 0.602, 0.7472], ["O", 0.827, 0.8874, 0.4822], ["Mg", 0.5146, 0.7923, 0.7471], ["O", 0.2706, 0.2141, 0.2502], ["Mg", 0.9931, 0.2059, 0.4304], ["O", 0.7876, 0.5418, 0.8671], ["Ti", 0.5951, 0.742, 0.2269], ["Mg", 0.9986, 0.9426, 0.5014], ["Mg", 0.8893, 0.4177, 0.2586], ["O", 0.7926, 0.0649, 0.2272], ["O", 0.669, 0.1155, 0.457], ["O", 0.9396, 0.7017, 0.6965], ["Mg", 0.9724, 0.8898, 0.7881], ["O", 0.7358, 0.3865, 0.3448], ["Mg", 0.0985, 0.0873, 0.6768], ["Mg", 0.0181, 0.3898, 0.0104], ["O", 0.8653, 0.4524, 0.0793], ["O", 0.1512, 0.4126, 0.1327], ["O", 0.5368, 0.1586, 0.946], ["Ti", 0.8072, 0.7651, 0.6055], ["Mg", 0.6369, 0.5428, 0.7561], ["Mg", 0.9387, 0.5374, 0.7767], ["N", 0.3724, 0.0892, 0.4876], ["O", 0.0437, 0.7644, 0.443], ["O", 0.0962, 0.2397, 0.9635], ["N", 0.4744, 0.1999, 0.6947], ["O", 0.4637, 0.7944, 0.1267], ["O", 0.5557, 0.8827, 0.3702], ["Ti", 0.7496, 0.6688, 0.9793], ["Mg", 0.7251, 0.9533, 0.3516], ["Mg", 0.5152, 0.0547, 0.3847], ["O", 0.6564, 0.6172, 0.1224], ["O", 0.2799, 0.0507, 0.7375], ["O", 0.9247, 0.4035, 0.6617], ["O", 0.45, 0.3531, 0.4471], ["Ti", 0.0813, 0.3829, 0.5853], ["N", 0.1742, 0.272, 0.4724], ["Ti", 0.601, 0.1406, 0.7895], ["Mg", 0.9065, 0.233, 0.7295], ["Mg", 0.4667, 0.703, 0.967], ["Ti", 0.2299, 0.1305, 0.3946], ["O", 0.7289, 0.1873, 0.6988], ["Mg", 0.8911, 0.7399, 0.3218], ["O", 0.8569, 0.7965, 0.9756], ["Ti", 0.4132, 0.0367, 0.6427], ["Mg", 0.5117, 0.3167, 0.0292], ["O", 0.3732, 0.6271, 0.5128], ["O", 0.2811, 0.0745, 0.0028], ["O", 0.8463, 0.2837, 0.8997], ["O", 0.8073, 0.9018, 0.7124], ["O", 0.7439, 0.8155, 0.2362], ["O", 0.2726, 0.577, 0.2555], ["O", 0.0861, 0.6727, 0.0424], ["Ti", 0.754, 0.3903, 0.974], ["O", 0.6793, 0.3051, 0.1018], ["Mg", 0.2426, 0.8704, 0.7758], ["Mg", 0.1342, 0.3359, 0.2892], ["Mg", 0.1813, 0.6288, 0.9043], ["Mg", 0.1053, 0.5786, 0.1863], ["N", 0.6308, 0.7362, 0.8927], ["O", 0.3114, 0.8263, 0.369], ["Mg", 0.096, 0.7298, 0.613], ["Mg", 0.9765, 0.0818, 0.2214], ["O", 0.9827, 0.8439, 0.2105], ["Mg", 0.644, 0.5951, 0.4947], ["O", 0.9779, 0.2559, 0.2576], ["Mg", 0.4156, 0.4589, 0.8564], ["O", 0.661, 0.4496, 0.599], ["O", 0.1118, 0.264, 0.7035], ["O", 0.547, 0.1484, 0.2382], ["Mg", 0.3429, 0.2896, 0.5743], ["Mg", 0.3406, 0.9135, 0.0311], ["O", 0.2227, 0.6926, 0.7372], ["Mg", 0.0051, 0.5837, 0.4465], ["O", 0.1311, 0.5433, 0.5723], ["N", 0.537, 0.6436, 0.348], ["Mg", 0.4006, 0.5174, 0.3734], ["O", 0.3864, 0.839, 0.8784], ["O", 0.5879, 0.4232, 0.9016], ["Ti", 0.3189, 0.5823, 0.6586], ["O", 0.5699, 0.9823, 0.7476], ["Mg", 0.1138, 0.063, 0.9405], ["Ti", 0.44, 0.7863, 0.454], ["Ti", 0.0666, 0.8327, 0.0644], ["O", 0.9405, 0.1167, 0.5688], ["Mg", 0.5975, 0.2858, 0.5613], ["O", 0.9814, 0.0735, 0.811], ["Mg", 0.3292, 0.7357, 0.219], ["Mg", 0.8885, 0.1171, 0.9505], ["O", 0.1176, 0.8767, 0.9055], ["O", 0.2128, 0.8523, 0.1458], ["O", 0.4624, 0.4076, 0.1803], ["Mg", 0.1808, 0.3452, 0.8421], ["O", 0.6547, 0.7124, 0.6318], ["O", 0.4215, 0.859, 0.6044], ["O", 0.7433, 0.0251, 0.977], ["O", 0.0934, 0.9058, 0.6533], ["Mg", 0.71, 0.2113, 0.3021]]}, "run_times": ["r²SCAN and HSE06 on the channel's crystal in our DFT code (8 atoms): 28 s on 16 vCPUs (AMD EPYC).", "melt, quench and vibrations of the glass with PET-MAD, 6 runs (118 atoms): 1,181 to 2,520 s each on 4 vCPUs (AMD EPYC, Intel Xeon).", "r²SCAN relaxation of the glass in our DFT code, 6 runs (118 atoms): 210 to 645 s each on 16 vCPUs (AMD EPYC, Intel Xeon).", "levels of the glass in our DFT code, once with HSE06 and twice with dielectric-dependent PBE0, 6 runs (118 atoms): 359 to 879 s each on 16 vCPUs (AMD EPYC, Intel Xeon).", "melt and quench of the insulator on the channel with PET-MAD, 10 runs (271 atoms): 895 to 1,420 s each on 16 vCPUs (AMD EPYC, Intel Xeon).", "r²SCAN relaxation of the stack in our DFT code, 10 runs (271 atoms): 214 to 830 s each on 16 vCPUs (AMD EPYC, Intel Xeon)."]}